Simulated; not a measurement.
{"material": "amorphous SiO₂/largely crystalline HfO₂ with an oxide layer of 75% Mg and 25% Ga", "family": "dipole layers between amorphous silica and largely crystalline hafnia", "design": {"dopant": "Ga", "codopant": "Mg", "share": 75}, "added_cations_1e14_per_cm2": {"Ga": 1.81, "Mg": 5.44}, "method": "Learned potentials made this structure. NEP89 quenched the two films, and PET-MAD relaxed them, and then, with every mass set to 25 u, melted the middle of the stack at 5000 K, held it at 3200 K for 4.5 ps, cooled it to 1400 K in 9 ps and then to 100 K, and relaxed it. r²SCAN at 500 eV (PAW, Γ point, dipole correction) then relaxed it for up to 12 steps, towards 0.12 eV/Å. Atoms tagged 0 stayed where the potentials put them, and those tagged 2 moved as one body. The undoped stacks' and crystalline oxides' values were calculated beforehand in the DFT code, with the same PAW files. A threshold shift is the vacuum step of a blank, which is the same stack with a layer of HfO₂, less this stack's.", "check_against_measurements": "This method missed its check: for six elements, differences between mean shifts were 0.32 V off, where 0.25 was allowed and predicting no change gives 0.44. That supports a large change's direction, and not its size. The other quantities are unchecked. No measured shift was compared for Ga.", "limits": "There is no silicon channel, gate metal or fixed charge, and the layer was put at the interface by hand. The potentials have no explicit long-range electrostatics. PET-MAD's energies favour large dipoles more than r²SCAN's do, so it probably exaggerates differences between layers. The slab's free faces can set its gap. The melt's height is fixed by an assumed volume for each oxide, which the added thickness mostly repeats.", "note": "This is one small glass. Its step scatters from glass to glass by 0.6 to 1.2 V, depending on the layer, so only the mean of many is a prediction. A state's shares are as the DFT code divides it among the atoms, and another division would give other shares.", "zero_of_the_shifts": "The blank only adds HfO₂ to HfO₂, which should shift nothing, yet its vacuum step lies 0.26 ± 0.05 V from that of the stack with no layer, for an unknown cause. So the zero of these shifts is unsure by about that much, and those from the blank were mostly more negative than the measured ones. This layer's mean shift is negative from the blank and positive from the stack with no layer, so the calculation doesn't show which way it moves a threshold.", "threshold_shift_of_all_cells_V": {"mean": -0.257, "standard_error": 0.077, "cells": 128, "mean_from_the_stack_with_no_layer": 0.007}, "r2SCAN": {"vacuum_step_hafnia_less_silica_eV": -0.842, "slab_gap_eV": 4.147, "highest_filled_state_shares": {"Si": 0.01, "O": 0.94, "Hf": 0.04, "Mg": 0.01, "Ga": 0.0}, "lowest_empty_state_shares": {"Si": 0.0, "O": 0.4, "Hf": 0.58, "Mg": 0.01, "Ga": 0.0}, "threshold_shift_V": -0.406, "largest_force_left_eV_per_angstrom": 0.088, "dopants": {"Ga": {"effective_coordination_number": 4.08, "oxygen_bond_angstrom": 1.865, "share_of_its_oxygens_on_Si": 0.62, "share_of_its_oxygens_on_Hf": 0.25}, "Mg": {"effective_coordination_number": 4.13, "oxygen_bond_angstrom": 2.018, "share_of_its_oxygens_on_Si": 0.48, "share_of_its_oxygens_on_Hf": 0.62}}, "Si_O_Si_bridges": 40, "oxygens_on_one_Si": 16, "O_O_bonds": 0}, "structure_from_the_learned_potentials": {"cell_angstrom": [10.5, 10.5, 28.0], "elements": "Si O O O O O O Si O Si O O Si O Si Si O O O O O O O Si O Si Si Si O Si O O Si O Si O O O Si Si O O O O O O Si Si O O O O O O Si Si O O O O O Si Si O O O O Si O Si O Si Hf O O Hf O O Hf Hf Hf O O Hf O O Hf O O O O O O Hf Hf O O Hf O O O O O O O O Hf O O Hf O O Hf Hf O O Hf O O O O O O Hf O Hf O O O Hf O O O Hf Hf Hf Hf O O O O O Hf Hf O O O O Mg Mg Ga Mg O O O Mg Mg O O Mg Ga", "tags": "11101010101011101001100101010110001111101001011000011100110100110100000121111222111222112121221211121112111222122122121122212111121221212121222211111111111111111", "positions_angstrom": [[5.998, 4.964, 15.49], [1.319, 8.599, 9.633], [6.929, 5.062, 16.848], [4.388, 4.452, 6.057], [2.271, 7.71, 11.85], [7.135, 4.186, 5.99], [2.156, 10.446, 11.276], [8.097, 5.47, 6.365], [6.415, 3.604, 14.719], [2.338, 1.19, 5.801], [6.568, 1.333, 9.806], [5.652, 2.505, 7.434], [4.856, 8.147, 9.474], [7.26, 6.523, 9.854], [0.029, 4.934, 15.549], [0.326, 8.301, 8.426], [8.179, 8.125, 11.631], [5.387, 7.601, 8.034], [7.51, 8.94, 6.968], [8.815, 1.496, 11.553], [2.026, 5.289, 10.696], [2.685, 3.723, 7.769], [7.8, 0.941, 7.558], [1.392, 3.8, 10.995], [9.202, 10.196, 5.412], [7.22, 1.348, 11.316], [0.176, 9.542, 5.744], [8.99, 4.583, 11.346], [9.549, 5.746, 5.664], [3.567, 0.258, 10.413], [9.55, 6.053, 10.882], [5.148, 8.707, 5.772], [6.307, 1.23, 8.206], [0.181, 9.492, 7.358], [1.418, 8.942, 11.224], [3.882, 5.601, 12.578], [9.371, 8.131, 9.2], [4.196, 6.887, 10.273], [7.364, 5.104, 9.072], [5.132, 10.328, 6.029], [4.371, 4.665, 15.654], [1.743, 5.409, 5.829], [5.978, 4.854, 8.271], [10.368, 3.804, 11.557], [0.517, 6.892, 7.636], [3.396, 1.552, 9.441], [3.081, 6.347, 11.372], [0.481, 6.482, 6.062], [0.49, 7.967, 5.276], [2.345, 2.781, 5.344], [3.814, 0.568, 5.484], [6.125, 8.828, 10.217], [0.068, 9.292, 12.008], [2.283, 3.132, 12.144], [2.765, 4.144, 6.199], [6.256, 7.944, 6.704], [7.96, 4.04, 10.146], [5.823, 8.075, 12.771], [8.501, 5.274, 7.94], [4.543, 0.508, 11.642], [6.557, 0.323, 5.366], [7.849, 10.387, 6.297], [6.714, 8.834, 11.704], [3.812, 9.405, 9.541], [1.267, 0.123, 5.172], [1.232, 2.88, 9.632], [5.297, 0.058, 7.654], [2.272, 2.344, 8.514], [1.971, 1.234, 7.385], [5.749, 4.013, 6.88], [7.004, 6.656, 6.085], [8.649, 7.271, 10.344], [9.996, 2.226, 22.393], [4.326, 9.144, 18.314], [7.465, 3.935, 19.152], [0.717, 5.942, 18.662], [10.176, 2.315, 17.45], [3.598, 3.975, 22.82], [2.155, 7.474, 21.298], [4.746, 5.723, 22.386], [3.44, 4.576, 17.422], [9.461, 9.602, 14.853], [4.58, 6.365, 17.896], [9.994, 5.726, 22.402], [5.996, 5.724, 20.801], [6.038, 0.473, 22.767], [1.394, 2.171, 18.336], [1.85, 4.103, 19.092], [8.846, 7.477, 22.828], [1.586, 0.824, 16.408], [8.849, 0.482, 22.828], [1.788, 0.382, 19.16], [8.847, 3.974, 22.823], [4.744, 9.221, 22.392], [0.638, 9.244, 18.697], [0.745, 9.219, 20.816], [7.553, 2.143, 17.106], [6.232, 5.596, 18.68], [9.93, 7.518, 18.224], [0.789, 3.977, 22.766], [7.168, 10.343, 12.1], [4.926, 3.901, 18.647], [7.052, 7.437, 19.125], [3.273, 9.222, 21.004], [2.098, 6.058, 17.229], [1.895, 7.621, 19.207], [9.414, 0.109, 12.972], [8.525, 2.227, 21.004], [0.789, 0.476, 22.766], [7.411, 7.476, 21.295], [2.922, 2.698, 17.211], [3.597, 7.474, 22.819], [9.996, 9.225, 22.404], [3.263, 7.86, 17.215], [8.524, 9.228, 21.017], [3.27, 5.724, 21.003], [6.816, 0.662, 15.911], [0.752, 2.225, 20.811], [10.138, 6.503, 15.223], [6.986, 0.452, 19.202], [0.744, 5.728, 20.815], [3.276, 2.223, 21.01], [6.038, 3.98, 22.767], [6.206, 2.262, 18.579], [3.598, 0.472, 22.823], [6.209, 9.199, 18.572], [1.454, 4.45, 15.034], [3.934, 8.271, 15.534], [1.338, 8.628, 16.806], [7.412, 0.477, 21.3], [10.232, 4.935, 17.232], [8.523, 5.727, 21.014], [6.037, 7.47, 22.762], [9.986, 8.196, 16.194], [7.409, 3.977, 21.295], [10.258, 0.969, 15.901], [4.744, 2.224, 22.399], [5.224, 1.205, 17.082], [5.998, 2.23, 20.816], [6.884, 9.298, 16.62], [0.788, 7.476, 22.776], [5.998, 9.22, 20.81], [2.16, 3.974, 21.294], [2.161, 0.473, 21.296], [3.57, 1.958, 14.12], [8.306, 1.404, 14.502], [9.785, 10.065, 17.408], [9.322, 3.859, 15.199], [8.64, 3.732, 17.231], [5.773, 6.1, 12.84], [8.03, 3.248, 13.964], [5.63, 8.395, 14.742], [6.428, 2.297, 12.375], [0.386, 1.096, 13.816], [5.62, 0.098, 14.446], [3.503, 1.261, 16.012], [3.011, 4.088, 13.88], [6.186, 6.345, 14.694], [8.084, 4.601, 12.678], [2.07, 1.383, 12.897], [5.053, 1.346, 13.203]]}, "structure_after_r2SCAN": {"cell_angstrom": [10.5, 10.5, 28.0], "elements": "Si O O O O O O Si O Si O O Si O Si Si O O O O O O O Si O Si Si Si O Si O O Si O Si O O O Si Si O O O O O O Si Si O O O O O O Si Si O O O O O Si Si O O O O Si O Si O Si Hf O O Hf O O Hf Hf Hf O O Hf O O Hf O O O O O O Hf Hf O O Hf O O O O O O O O Hf O O Hf O O Hf Hf O O Hf O O O O O O Hf O Hf O O O Hf O O O Hf Hf Hf Hf O O O O O Hf Hf O O O O Mg Mg Ga Mg O O O Mg Mg O O Mg Ga", "tags": "11101010101011101001100101010110001111101001011000011100110100110100000121111222111222112121221211121112111222122122121122212111121221212121222211111111111111111", "positions_angstrom": [[5.879, 4.935, 15.305], [1.36, 8.596, 9.587], [6.815, 5.038, 16.652], [4.388, 4.452, 6.057], [2.247, 7.708, 11.818], [7.135, 4.186, 5.99], [2.167, 10.445, 11.249], [8.097, 5.47, 6.365], [6.286, 3.564, 14.557], [2.338, 1.19, 5.801], [6.541, 1.364, 9.784], [5.652, 2.505, 7.434], [4.841, 8.166, 9.45], [7.255, 6.527, 9.857], [-0.089, 4.895, 15.368], [0.326, 8.301, 8.426], [8.149, 8.159, 11.612], [5.387, 7.601, 8.034], [7.51, 8.94, 6.968], [8.798, 1.538, 11.467], [1.982, 5.313, 10.607], [2.685, 3.723, 7.769], [7.8, 0.941, 7.558], [1.362, 3.821, 10.93], [9.202, 10.196, 5.412], [7.211, 1.383, 11.267], [0.176, 9.542, 5.744], [8.977, 4.602, 11.321], [9.549, 5.746, 5.664], [3.564, 0.26, 10.377], [9.541, 6.077, 10.881], [5.148, 8.707, 5.772], [6.307, 1.23, 8.206], [0.181, 9.492, 7.358], [1.424, 8.946, 11.175], [3.836, 5.59, 12.495], [9.375, 8.144, 9.201], [4.183, 6.904, 10.245], [7.362, 5.112, 9.066], [5.132, 10.328, 6.029], [4.252, 4.647, 15.475], [1.743, 5.409, 5.829], [5.978, 4.854, 8.271], [10.356, 3.828, 11.529], [0.517, 6.892, 7.636], [3.397, 1.574, 9.436], [3.038, 6.352, 11.309], [0.481, 6.482, 6.062], [0.49, 7.967, 5.276], [2.345, 2.781, 5.344], [3.814, 0.568, 5.484], [6.127, 8.861, 10.146], [0.04, 9.279, 11.88], [2.277, 3.15, 12.05], [2.765, 4.144, 6.199], [6.256, 7.944, 6.704], [7.968, 4.041, 10.116], [5.765, 8.114, 12.676], [8.501, 5.274, 7.94], [4.583, 0.491, 11.564], [6.557, 0.323, 5.366], [7.849, 10.387, 6.297], [6.682, 8.876, 11.644], [3.796, 9.417, 9.491], [1.267, 0.123, 5.172], [1.188, 2.872, 9.589], [5.297, 0.058, 7.654], [2.272, 2.344, 8.514], [1.971, 1.234, 7.385], [5.749, 4.013, 6.88], [7.004, 6.656, 6.085], [8.642, 7.291, 10.344], [9.845, 2.222, 22.168], [4.16, 9.13, 18.075], [7.347, 3.935, 18.94], [0.589, 5.942, 18.448], [10.067, 2.308, 17.276], [3.447, 3.971, 22.595], [2.005, 7.469, 21.073], [4.596, 5.719, 22.161], [3.316, 4.56, 17.248], [9.327, 9.567, 14.659], [4.463, 6.352, 17.653], [9.844, 5.721, 22.176], [5.845, 5.72, 20.576], [5.887, 0.469, 22.542], [1.29, 2.163, 18.144], [1.726, 4.107, 18.877], [8.696, 7.472, 22.603], [1.474, 0.824, 16.261], [8.699, 0.478, 22.603], [1.658, 0.369, 18.954], [8.697, 3.97, 22.598], [4.594, 9.216, 22.166], [0.514, 9.246, 18.471], [0.595, 9.214, 20.591], [7.439, 2.131, 16.919], [6.105, 5.6, 18.467], [9.802, 7.515, 18.001], [0.638, 3.973, 22.541], [7.16, 10.376, 12.029], [4.816, 3.907, 18.454], [6.9, 7.442, 18.908], [3.123, 9.218, 20.779], [1.969, 6.04, 17.02], [1.755, 7.62, 18.979], [9.361, 0.072, 12.84], [8.374, 2.222, 20.779], [0.639, 0.471, 22.541], [7.26, 7.471, 21.069], [2.865, 2.662, 17.067], [3.447, 7.469, 22.594], [9.846, 9.22, 22.178], [3.127, 7.834, 16.967], [8.374, 9.223, 20.792], [3.119, 5.72, 20.778], [6.754, 0.602, 15.764], [0.602, 2.22, 20.586], [10.043, 6.46, 15.01], [6.86, 0.433, 18.983], [0.593, 5.724, 20.589], [3.126, 2.218, 20.784], [5.888, 3.976, 22.541], [6.082, 2.254, 18.373], [3.448, 0.467, 22.597], [6.039, 9.193, 18.373], [1.343, 4.384, 14.891], [3.805, 8.274, 15.298], [1.202, 8.611, 16.567], [7.262, 0.472, 21.075], [10.098, 4.922, 17.044], [8.372, 5.722, 20.788], [5.887, 7.466, 22.537], [9.849, 8.149, 15.987], [7.258, 3.972, 21.069], [10.145, 0.97, 15.743], [4.594, 2.219, 22.174], [5.138, 1.125, 16.921], [5.848, 2.226, 20.591], [6.754, 9.21, 16.422], [0.638, 7.472, 22.551], [5.848, 9.215, 20.584], [2.009, 3.969, 21.068], [2.011, 0.468, 21.07], [3.503, 1.956, 14.02], [8.226, 1.378, 14.371], [9.642, 10.039, 17.193], [9.211, 3.812, 15.036], [8.517, 3.718, 17.052], [5.722, 6.138, 12.672], [7.909, 3.204, 13.814], [5.562, 8.372, 14.647], [6.405, 2.329, 12.307], [0.307, 1.074, 13.687], [5.554, 0.1, 14.308], [3.411, 1.214, 15.886], [2.965, 4.102, 13.792], [6.082, 6.323, 14.532], [8.025, 4.63, 12.61], [1.995, 1.42, 12.831], [5.0, 1.387, 13.116]]}, "run_times": ["melt and quench of 2 cells with the learned potential PET-MAD, 64 runs (161 atoms): 2,047 to 5,762 s each on 4 vCPUs (AMD EPYC, Intel Xeon).", "r²SCAN relaxation, 128 runs (161 atoms): 95 to 1,109 s each on 16 vCPUs (AMD EPYC, Intel Xeon).", "HSE06 single point, 4 runs (161 atoms): 437 to 727 s each on 16 vCPUs (AMD EPYC, Intel Xeon)."]}